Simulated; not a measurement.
{"formula": "Mn2RuSi", "space_group": "F-43m", "property": "vacancy", "of": {"defect": "Mn vacancy", "site": ["Mn", "4a", 0, 0, 0], "charge": 0}, "method": {"name": "r²SCAN supercell, relaxed in a fixed cell", "program": "dft", "known_error": "In 25 pure metals the vacancy's energy was 0.3 eV from the measured one on average and up to 1.1 eV off; no alloy or metallic compound was checked, and of magnetic compounds only two oxides, whose O vacancies were 0.3 and 0.9 eV too high."}, "notes": ["It is in an antiferromagnetic supercell of 56 atoms that repeats every 9.3 Å.", "In the compound the chemical potential of Mn is at most its element's, and wherever it is lower, the vacancy costs less by as much.", "An element's sites are numbered in the order in which the structure lists them.", "The remaining notes are on the crystal's structure and ground state.", "r²SCAN can give a metal moments that are too large, or that the real one lacks, and can choose the wrong order.", "r²SCAN's large moments on Mn made several metals' volumes over 5% too large in our tests."], "caution": "The crystal's structure or ground state is in some doubt; see the notes after the results.", "structure": {"cell": {"a": 5.879}, "sites": [["Mn", "4a", 0, 0, 0], ["Mn", "4c", 0.25, 0.25, 0.25], ["Ru", "4b", 0.5, 0.5, 0.5], ["Si", "4d", 0.75, 0.75, 0.75]], "relaxed_in": "r²SCAN", "starting_structure": "a calculated one from the Materials Project"}, "values": {"formation_energy_with_its_atom_put_in_its_element_eV": 0.04, "the_same_with_no_atom_moved_eV": 1.04, "element_as": "antiferromagnetic δ-Mn (space group Im-3m, lower in r²SCAN than its usual form)", "change_of_net_moment_muB": 3.3}, "ground_state": {"method": "r²SCAN", "program": "dft", "energy_above_hull_meV_per_atom": 58, "magnetic_order": "antiferromagnetic"}, "notes_on_the_results": {"notes": ["Of the sites that DFT relaxed, the cheapest is Mn1.", "Relaxing moves the nearest atoms: 4 Mn by 0.27 Å inwards on average; 4 Si by 0.11 Å inwards; 6 Ru by 0.11 Å outwards.", "A learned potential (PET-OMat) gave DFT its first guesses, and found no other low minimum by pushing the atoms around this vacancy. Also relaxed: Mn2 from a pushed guess, 0.41 eV higher (its largest move is Ru's 1.49 Å and its shortest new contact is Mn–Ru at 2.53 Å); Mn2 from its first guess, 0.51 eV higher (its largest move is Mn's 0.18 Å). That comparison is only on the relaxation's coarser k-points.", "The remaining notes are on the crystal's structure and ground state.", "In its magnetic order, a distortion strains the crystal by up to 0.6% and shifts atoms by up to 0.05 Å, which is averaged out in the structure that is given."]}, "run_times": {"this_property": ["The learned potential PET-OMat, relaxations of a supercell with a vacancy (55 atoms, 2 defect positions): 24 s on 16 vCPUs (AMD EPYC).", "r²SCAN relaxation in a fixed cell, 4 runs (3×3×3 k-mesh, spin-polarised): from 1.8 min (56 atoms, 7 steps) to 2.7 min (55 atoms, 7 steps) on 16 vCPUs (Intel Xeon), summing to 9.2 min.", "r²SCAN single point, 4 runs (spin-polarised): from 21 s (55 atoms, 3×3×3 k-mesh) to 5.9 min (55 atoms, 243 k-points) on 16 vCPUs, summing to 7.6 min.", "r²SCAN single point (8 atoms, 189 k-points, spin-polarised): 14 s on 4 vCPUs (Intel Xeon).", "Together these used 4.6 vCPU-hours.", "Its runs, timed or not, include those on the perfect crystal, but not any shared ones behind its element's energy."]}}